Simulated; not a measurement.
{"formula": "HfZrMoAu", "space_group": "P4mm", "property": "optical response and colour of a metal", "method": {"name": "r²SCAN", "program": "dft", "known_error": "In our tests on 21 metals, its reflectance near 633 nm missed the measured one by 4 percentage points in the median, but by 19 to 28 in copper, TiN and AuAl₂, and in an earlier test by 38 in VN."}, "notes": ["The spectrum is that of independent particles, without local fields or spin–orbit coupling. The free electrons' damping isn't calculated, but taken as 0.1 eV. The transitions between bands are smeared by 0.1 eV, and their lifetimes, which would smooth peaks and dips, are left out.", "A reflectance is a flat surface's at normal incidence, and the colour is that of its mirror reflection in daylight. They and ε are means over polarisations. The film is free-standing and has that mean ε, and the sunlight is AM1.5G. The sphere is far smaller than the wavelength, and a value for a range is a mean over photon energy.", "r²SCAN puts the filled d bands of Au too high, so any transitions from them begin too low, in a true metal by some tenths of an eV.", "The lowest plasmon is taken as the first energy at which ε₁ rises through zero with an ε₂ under 2, or under 5 if that zero is sharp. The strongest peak of energy loss can lie far higher. Over 8 eV ε₁ often grazes zero, so the plasmon can be many eV wide, and another zero could have counted. Its energy hasn't been tested against measurement."], "values": {"unscreened_plasma_energy_of_free_electrons_eV": 4.77, "polarisation_of_plasmon_and_onset": "none, as they are those of the mean ε", "lowest_plasmon_eV": 13.39, "interband_onset_eV": null, "reflectance_percent": {"450 nm": 50, "550 nm": 50, "633 nm": 50, "650 nm": 50}, "permittivity_at_633_nm": {"ε1": 3.4, "ε2": 19}, "interband_ε2": {"0.5 eV": 64, "0.75 eV": 44, "1 eV": 26, "1.25 eV": 25, "1.5 eV": 20, "2 eV": 19, "3 eV": 20, "5 eV": 11}, "colour_CIELAB": {"L*": 76, "a*": 0, "b*": 0, "C*": 0}, "sunlight_absorbed_by_an_opaque_piece_percent": 43, "daylight_through_a_10_nm_film_percent": 23, "width_of_hyperbolic_range_eV": 0.0, "absorption_of_a_small_sphere_in_water_um2_per_um3": {"400 to 700 nm": 12, "700 to 1350 nm": 6.0}, "mean_interband_ε2_from_800_to_2500_nm": 33}, "structure": {"cell": {"a": 3.398, "c": 6.566}, "sites": [["Hf", "1a", 0, 0, 0], ["Zr", "1a", 0, 0, 0.4703], ["Mo", "1b", 0.5, 0.5, 0.2333], ["Au", "1b", 0.5, 0.5, 0.7394]], "relaxed_in": "r²SCAN", "starting_structure": "a calculated one from the Alexandria database"}, "ground_state": {"method": "r²SCAN", "program": "dft", "energy_above_hull_meV_per_atom": 12, "magnetic_order": "none"}, "notes_on_the_results": {"notes": ["The free electrons' plasma energy is 4.77 eV (4.7 across c and 4.8 along c). The mean ε₁ first rises through zero at 1.55 eV, but with an ε₂ of 19 that is too damped to count as a plasmon. The lowest zero that is sharp, or has little loss, is the plasmon at 13.39 eV.", "The mean ε₂ of the transitions between bands is already over 1 at 0.3 eV, the lowest energy that is looked at, so no onset is given. A clear window, in which it stays under 1 just above the plasmon, is looked for only where the plasmon lies under 5 eV.", "At 633 nm, by axis, ε is 2.0 + 22i across c and 6.2 + 13i along c. Depending on the polarisation, it reflects 54% across c and 41% along c, a contrast of 13 points.", "The absorption of a small sphere of it in water has no strong, clear peak between 0.5 and 5 eV, but rises to 49 μm² per μm³ by 5 eV. The sphere's plasmon needs ε₁ near −3.5 and a small ε₂.", "From 3.29 eV to 3.62 eV, ε₁ is negative for one polarisation and positive for another, and that is the widest of several such stretches. But to count as hyperbolic it has to be larger in size than ε₂ in both, and no such range is 0.05 eV wide. Within that stretch it comes nearest at 3.33 eV, where ε is −0.94 + 19i across c and 0.85 + 17i along c."]}, "run_times": {"this_property": ["r²SCAN single point with independent-particle optics (4 atoms, 810 k-points, 405-point k-mesh for the optics, 75 bands, k·p interpolation between the k-points): 34 s on 4 vCPUs (AMD EPYC)."]}}